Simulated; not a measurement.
{"formula": "C10H5BrCl2N2", "space_group": "P2_1", "property": "effective masses", "method": {"name": "r²SCAN+rVV10 without spin–orbit coupling or phonons, as the bare bands' conductivity masses, averaged over each edge's carriers at 300 K", "program": "The DFT code and BoltzTraP2 26.3.1"}, "notes": ["A carrier's mass is the harmonic mean over directions.", "The distance to the next band is the least at one k-point, among the states within 0.1 eV of the edge.", "Values are capped at 50 mₑ. A heavier mass is only rough, and the interpolation's noise can make it far too light.", "Coordinates of k are in the reciprocal axes of the conventional cell.", "The remaining notes are on the crystal's structure and ground state.", "In a crystal of molecules, the gap in r²SCAN+rVV10 was typically 35 to 45% narrower than by G₀W₀ in our tests."], "values": {"electron_mass_mₑ": 6.7, "electron_masses_by_direction_mₑ": {"along b": 3.0, "at 22° from [101]": 13, "at 3° from [10−1]": 31}, "electron_density_of_states_mass_mₑ": 6.7, "effective_density_of_conduction_states_at_300_K_per_cm3": 4.3e+20, "conduction_bottom_at": "zone-boundary point k = (0, 0, 0.5)", "distance_to_the_next_conduction_band_eV": 0.17, "hole_mass_mₑ": 4.3, "hole_masses_by_direction_mₑ": {"along b": 1.9, "along a": 6.2, "normal to the ab plane": "over 50"}, "hole_density_of_states_mass_mₑ": 5.2, "effective_density_of_valence_states_at_300_K_per_cm3": 2.9e+20, "valence_top_at": "Γ", "distance_to_the_next_valence_band_eV": 0.09}, "structure": {"cell": {"a": 7.316, "b": 7.191, "c": 10.167, "beta": 106.75}, "sites": [["C", "2a", 0.0183, 0.0082, 0.2314], ["C", "2a", 0.0406, 0.6788, 0.2027], ["C", "2a", 0.1226, 0.8436, 0.2636], ["C", "2a", 0.1434, 0.1894, 0.8861], ["C", "2a", 0.1643, 0.5, 0.8585], ["C", "2a", 0.3174, 0.8413, 0.3612], ["C", "2a", 0.3429, 0.3287, 0.5927], ["C", "2a", 0.3472, 0.8476, 0.5032], ["C", "2a", 0.4654, 0.3401, 0.4107], ["C", "2a", 0.4775, 0.83, 0.3134], ["H", "2a", 0.0786, 0.1387, 0.2771], ["H", "2a", 0.1151, 0.5473, 0.2247], ["H", "2a", 0.2516, 0.6241, 0.8838], ["H", "2a", 0.2154, 0.3226, 0.6265], ["H", "2a", 0.4625, 0.8241, 0.2044], ["N", "2a", 0.246, 0.3421, 0.9169], ["N", "2a", 0.3144, 0.3333, 0.4569], ["Br", "2a", 0.1379, 0.8614, 0.5752], ["Cl", "2a", 0.2524, 0.9855, 0.9617], ["Cl", "2a", 0.4217, 0.3365, 0.2341]], "relaxed_in": "r²SCAN+rVV10", "starting_structure": "a measured one from the Crystallography Open Database"}, "ground_state": {"method": "r²SCAN+rVV10", "program": "dft", "energy_above_hull_meV_per_atom": 307, "magnetic_order": "none"}, "notes_on_the_results": {"notes": ["The valence band comes within 0.02 eV of its top at the zone-boundary point k = (0, 0, 0.5) too.", "Holes, whose edge lies at Γ: 1.87 mₑ along b, 6.23 along a and 470 normal to the ab plane, with a harmonic mean of 4.31. Their band comes within 0.02 eV of that edge at the zone-boundary point k = (0, 0, 0.5), where the gap counts as direct. Their density-of-states mass, with all bands and valleys, is 5.16 mₑ. At the edge's own wavevector, the next band lies 0.21 eV lower. Among the states within 0.1 eV of the edge, that vertical distance falls to about 0.09 eV."], "on_the_method": {"known_error": "We have no test on crystals of molecules or on bands as narrow as its electrons' and holes', whose masses depend strongly on the functional, and whose real carriers often hop as small polarons."}}, "run_times": {"this_property": ["r²SCAN+rVV10 single point with band energies, 6 runs (40 atoms, 24 k-points): from 7 s (bands at 1 k-point) to 81 s (bands at 210 k-points) on 16 vCPUs (AMD EPYC), summing to 4.5 min.", "BoltzTraP2, band interpolation and Boltzmann transport (40 atoms, 7 bands, 472 irreducible k-points): 5 s on 4 vCPUs (AMD EPYC).", "Together these used 73 vCPU-minutes."]}}